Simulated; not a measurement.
{"formula": "La3ScSb4", "space_group": "P2/c", "property": "electric field gradients and quadrupole couplings", "method": {"name": "r²SCAN+rVV10", "program": "dft", "known_error": "In our tests on 74 crystals, 83 quadrupole couplings of various elements lay typically 10% from the measured ones, and within 25% four times in five, though small ones can be far off."}, "notes": ["The gradients are for atoms at rest. Vzz is the tensor's principal value of largest size. A coupling is the size of eQVzz/h, for the isotope's tabulated quadrupole moment Q (Stone, IAEA, INDC(NDS)-0833, 2021). A site's number counts its element's sites in the structure's order.", "Spin–orbit coupling is left out, which can move the gradients at and beside Sb. In our tests it moved some heavy elements' by next to nothing, and Bi's in Bi₂Se₃ by over half.", "At La1, La2, La3 and Sc, a coarser mesh of k-points may change the gradient by up to a quarter, or by 0.04 × 10²¹ V/m² where it is small."], "caution": "Some of these results are doubtful; see the notes after them.", "values": {"sites": {"La1": {"Vzz_1e21_V_per_m2": 5.35, "asymmetry": 0.12, "isotope": "139La", "quadrupole_coupling_size_MHz": 26.7, "highest_NQR_line_MHz": 5.71}, "La2": {"Vzz_1e21_V_per_m2": -5.39, "asymmetry": 0.01, "isotope": "139La", "quadrupole_coupling_size_MHz": 26.8, "highest_NQR_line_MHz": 5.75}, "La3": {"Vzz_1e21_V_per_m2": -0.43, "asymmetry": 0.59, "isotope": "139La", "quadrupole_coupling_size_MHz": 2.15, "highest_NQR_line_MHz": 0.444}, "Sc": {"Vzz_1e21_V_per_m2": 0.03}, "Sb1": {"Vzz_1e21_V_per_m2": 6.45, "asymmetry": 0.17, "Vzz_axis": "along its bonds to La and Sc", "isotope": "121Sb", "quadrupole_coupling_size_MHz": 84.7, "highest_NQR_line_MHz": 25.3}, "Sb2": {"Vzz_1e21_V_per_m2": -6.4, "asymmetry": 0.12, "Vzz_axis": "towards a neighbouring La", "isotope": "121Sb", "quadrupole_coupling_size_MHz": 84.1, "highest_NQR_line_MHz": 25.1}}}, "structure": {"cell": {"a": 7.802, "b": 9.026, "c": 7.819, "beta": 109.53}, "sites": [["La", "2e", 0, 0.1235, 0.25], ["La", "2e", 0, 0.6284, 0.25], ["La", "2f", 0.5, 0.3725, 0.25], ["Sc", "2f", 0.5, 0.8764, 0.25], ["Sb", "4g", 0.2584, 0.3657, 0.5098], ["Sb", "4g", 0.2697, 0.1144, 0.9994]], "relaxed_in": "r²SCAN+rVV10", "starting_structure": "a calculated one from the Alexandria database"}, "ground_state": {"method": "r²SCAN+rVV10", "program": "dft", "energy_above_hull_meV_per_atom": 50, "magnetic_order": "none"}, "notes_on_the_results": {"notes": ["By Löwdin's projections, Sb1's p orbital along the axis of Vzz holds 1.32 electrons, and the two across it 1.31 each on average; Sb2's p orbital along the axis of Vzz holds 1.31 electrons, and the two across it 1.33 each on average. These counts move charge from anions to cations, so they compare only between sites with like neighbours, and to about 0.03 electron. In our tests an imbalance of under 0.2 electron followed the gradient poorly.", "At Sc the asymmetry comes out as 0.91, and 45Sc's coupling and highest NQR line as 0.151 and 0.03 MHz. Only Vzz is given as a value, and it shows only that the gradient is near zero, since in a metal so small a one may be mostly the k-mesh's noise.", "Where the asymmetry is near 1, Vzz's sign and axis say little."]}, "run_times": {"this_property": ["r²SCAN+rVV10 single point with electric field gradients, 2 runs (16 atoms): 34 s (192 k-points) and 58 s (384 k-points) on 16 vCPUs (Intel Xeon).", "r²SCAN+rVV10 single point (16 atoms, 192 k-points): 1.8 min on 16 vCPUs (Intel Xeon).", "Together these used 53 vCPU-minutes."]}}